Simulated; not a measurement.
{"formula": "Rb3Bi3USe8", "space_group": "R-3m", "property": "band gap", "method": {"name": "HSE06, without phonons or spin–orbit coupling", "program": "dft", "known_error": "We have no test on such magnets, and in our tests on four magnetic dioxides of actinides HSE06 missed the measured gap by 0.3 eV on average."}, "notes": ["Whether the gap is direct is judged in the zone of the magnetic cell, which is twice as large as the crystal's primitive cell and folds its bands.", "Spin–orbit coupling, which is left out, may narrow this gap.", "In our tests on 266 insulators with bismuth, it took 0.45 eV off the gap in the median, and up to 1.7.", "HSE06 with spin–orbit coupling isn't set up here for magnets.", "The remaining notes are on the crystal's structure and ground state.", "A partly filled 5f shell has several states in r²SCAN, and a calculation can end in one that is up to 0.1 eV per atom above the lowest, with another gap and another ranking of the magnetic orders.", "The ground state's moments on uranium are the spins alone, without the orbital moments that spin–orbit coupling brings. The real moments on uranium, and their order, may be quite different, or they may vanish.", "r²SCAN puts the filled 5f levels of uranium too high and the empty ones too low, so the real gap may be much wider than r²SCAN's.", "The ground state's band edges weren't searched for again with spin–orbit coupling, so its gap with that may be too wide. The ground state's two gaps alone don't show whether spin–orbit coupling has inverted the bands.", "r²SCAN+rVV10 can choose the wrong magnetic order, or give one to a crystal that really has none."], "caution": "Some of these results are doubtful; see the notes after them.", "values": {"band_gap_eV": 1.93, "gap_type": "indirect", "least_direct_gap_eV": 2.16, "band_gap_with_spin_orbit_eV": null}, "structure": {"cell": {"a": 8.468, "c": 24.206}, "sites": [["Rb", "9d", 0.5, 0, 0.5], ["Bi", "9e", 0.5, 0, 0], ["U", "3a", 0, 0, 0], ["Se", "6c", 0, 0, 0.265], ["Se", "18h", 0.1621, 0.8379, 0.0659]], "relaxed_in": "r²SCAN+rVV10", "starting_structure": "a calculated one from the Alexandria database"}, "ground_state": {"method": "r²SCAN+rVV10", "program": "dft", "energy_above_hull_meV_per_atom": 4, "band_gap_eV": 1.0, "band_gap_with_spin_orbit_eV": 0.51, "magnetic_order": "antiferromagnetic"}, "notes_on_the_results": {"notes": ["HSE06's state is the lower of two that were found with the d or f orbitals filled differently, by 1 meV per atom.", "The remaining notes are on the crystal's structure and ground state.", "In its magnetic order, a distortion strains the crystal by up to 0.3%, which is averaged out in the structure that is given."]}, "run_times": {"this_property": ["HSE06 single point with band energies, 2 runs (30 atoms, 6 k-points, bands at 8 k-points, spin-polarised): 27 to 36 min each on 32 vCPUs (Intel Xeon).", "PBEsol+U single point, 2 runs (30 atoms, 4 k-points, spin-polarised): 60 s to 1.9 min each on 4 vCPUs (Intel Xeon).", "PBEsol+U search for the lowest filling of the orbitals (30 atoms, 4 k-points, spin-polarised, light settings): 6.0 min on 16 vCPUs (Intel Xeon).", "Together these used 36 vCPU-hours."]}}